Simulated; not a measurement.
{"series": "MoO(acac)* (acac is acetylacetonate, C5H7O2), on the clean faces of conductors", "what_changes": "the face", "about": "These values are gathered from the members' own records, and the series may have further members that aren't given here. A pair of members is compared in the methods that have both. The methods disagree on it if two put it in opposite orders, each by more than any stated margin, and it's otherwise too close to tell if one is within that margin. Signs are counted likewise. A percentage is null where the mean size is within the margin. Agreement between methods doesn't show that they're right.", "quantities": [{"quantity": "the energy of Mo(solid) + 5 CH4(g) + 3 H2O(g) → MoO(acac)* + 9.5 H2(g), in eV", "methods_and_checks": ["Plane-wave PAW DFT. rev-vdW-DF2 made the structures and vibrations, from starts that learned potentials proposed, and r²SCAN+rVV10, optB88-vdW and RPBE are single points on those structures. optB88-vdW is close kin to rev-vdW-DF2, so their agreement shows little, and RPBE has no dispersion, so it binds large fragments too weakly. A star marks what is adsorbed. Each fragment is alone in its cell on a clean face, where a film that grows is crowded and rough. Energies are electronic, with no zero-point energy unless they say so. Against 9 binding energies of H, O and small molecules on Ru, Rh and Ir, derived from measurements, the mean absolute error was 0.33 eV (29% of the mean size) in rev-vdW-DF2, 0.49 (43%) in r²SCAN+rVV10, 0.33 (29%) in optB88-vdW and 0.29 (25%) in RPBE. In rev-vdW-DF2, all of them were too strong. RPBE's error is mostly that of NH₃ and two alkanes, which it binds too weakly or not at all. In rev-vdW-DF2, 7 differences between them of over 0.2 eV (0.61 on average) were 25% off, and 100% had the right sign. So rev-vdW-DF2 missed our pass mark (0.2 eV and 25%, with differences under 50% off and 85% right in sign). Trends between faces are barely tested. No measured case had a halogen, a precursor or a large ligand, or was on Mo or a compound. In all 26 whole reactions that were checked against tabulated enthalpies (of metal halides, carbonyls and RuO₄), all four methods put the way from the gaseous precursor to the film too far uphill, by a mean 1.6 to 1.9 eV a molecule (47% to 57% of the mean size). Their spread doesn't show this error, and how it's shared among the steps is unknown."], "members": [{"member": "Mo(110)", "rev-vdW-DF2": 1.4, "r²SCAN+rVV10": 1.75, "optB88-vdW": 1.17, "RPBE": 4.31}, {"member": "Mo(111)", "rev-vdW-DF2": 0.97, "r²SCAN+rVV10": 1.24, "optB88-vdW": 0.76, "RPBE": 3.85}, {"member": "Mo(321)", "rev-vdW-DF2": 0.25, "r²SCAN+rVV10": 0.42, "optB88-vdW": 0.06, "RPBE": 3.29}], "agreement": {"margin": 0.05, "all methods but RPBE": {"on_each_member's_sign": {"agree": 3, "disagree": 0}, "on_each_pair's_order": {"agree": 3, "disagree": 0}}, "all methods": {"on_each_member's_sign": {"agree": 3, "disagree": 0}, "on_each_pair's_order": {"agree": 3, "disagree": 0}}, "r²SCAN+rVV10 against rev-vdW-DF2": {"on_each_member's_sign": {"agree": 3, "disagree": 0}, "on_each_pair's_order": {"agree": 3, "disagree": 0}, "mean_difference": 0.263, "mean_absolute_difference_as_percent_of_the_mean_size": 30.2, "mean_absolute_difference_in_changes_between_members_as_percent_of_their_mean_size": 15.7}, "optB88-vdW against rev-vdW-DF2": {"on_each_member's_sign": {"agree": 3, "disagree": 0}, "on_each_pair's_order": {"agree": 3, "disagree": 0}, "mean_difference": -0.21, "mean_absolute_difference_as_percent_of_the_mean_size": 24.0, "mean_absolute_difference_in_changes_between_members_as_percent_of_their_mean_size": 3.5}, "RPBE against rev-vdW-DF2": {"on_each_member's_sign": {"agree": 3, "disagree": 0}, "on_each_pair's_order": {"agree": 3, "disagree": 0}, "mean_difference": 2.94, "mean_absolute_difference_as_percent_of_the_mean_size": 337.0, "mean_absolute_difference_in_changes_between_members_as_percent_of_their_mean_size": 13.9}}}]}